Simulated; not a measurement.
{"formula": "Ni3Rh2Pt4", "space_group": "C2/m", "property": "plasma frequency and Fermi velocity", "method": {"name": "r²SCAN", "program": "The DFT code and BoltzTraP2 26.3.1", "known_error": "In our tests on 28 metals, its plasma frequencies missed the measured ones by 13% in the median and were mostly too high, most of all in the magnets Fe and FeSn, at 1.7 and 2.6 times the measured."}, "notes": ["BoltzTraP2 interpolated the bands from 3630 irreducible k-points. The sums over the Fermi surface are at 300 K, without spin–orbit coupling. The plasma frequency is Drude's, unscreened. All electrons are taken to have one mean free path λ, which isn't calculated. Correlations that make electrons heavier are left out.", "These are the figures of the magnetic order that is given, and can change much with that order.", "The remaining notes are on the crystal's structure and ground state.", "The magnetic orders were compared without spin–orbit coupling, which is strong on Rh, and can change which is lowest.", "r²SCAN can give a metal moments that are too large, or that the real one lacks, and can choose the wrong order."], "structure": {"cell": {"a": 11.465, "b": 3.723, "c": 6.066, "beta": 108.69}, "sites": [["Ni", "2a", 0, 0, 0], ["Ni", "4i", 0.1104, 0, 0.6707], ["Rh", "4i", 0.3337, 0, 0.0025], ["Pt", "4i", 0.2257, 0, 0.3301], ["Pt", "4i", 0.4507, 0, 0.6743]], "relaxed_in": "r²SCAN", "starting_structure": "a calculated one from the Alexandria database"}, "values": {"plasma_frequency_eV": 4.37, "rms_fermi_velocity_1e5_m_per_s": 3.17, "resistivity_times_mean_free_path_1e-16_ohm_m2": 9.51, "lowest_plasma_frequency_eV": 3.86, "highest_plasma_frequency_eV": 4.78, "resistivity_times_mean_free_path_along_best_axis_1e-16_ohm_m2": 8.04, "resistivity_times_mean_free_path_along_worst_axis_1e-16_ohm_m2": 11.9, "spin_polarisation_of_current_percent": -1}, "ground_state": {"method": "r²SCAN", "program": "dft", "energy_above_hull_meV_per_atom": 37, "magnetic_order": "ferromagnetic"}, "notes_on_the_results": {"notes": ["The plasma frequency is 4.78 eV along b, 4.43 at 20° from a and 3.86 at 20° from the normal to the ab plane, with a root mean square of 4.37.", "The resistivity times λ is 8.04 × 10⁻¹⁶ Ω m² along b, 9.33 at 14° from [10−1] and 11.9 at 21° from [101], with a harmonic mean of 9.51.", "The mean plasma frequency is 3.07 eV for the majority spin and 3.11 eV for the minority spin, which add in squares. In these sums the two spins have 0.36 and 0.63 states per eV and atom, with root-mean-square velocities of 3.69 and 2.83 × 10⁵ m/s. With one relaxation time, the current's spin polarisation is 1%, in favour of the minority spin."]}, "run_times": {"this_property": ["r²SCAN single point with band energies, 16 runs (9 atoms, 784 k-points, spin-polarised): from 33 s (bands at 180 k-points) to 65 s (bands at 454 k-points) on 16 vCPUs (AMD EPYC), summing to 12 min.", "BoltzTraP2, band interpolation and Boltzmann transport, 3 runs (9 atoms, 18 bands): from 15 s (180 irreducible k-points) to 23 s (1,334 irreducible k-points) on 4 vCPUs (Intel Xeon), summing to 55 s.", "BoltzTraP2, band interpolation and Boltzmann transport (9 atoms, 18 bands, 3,630 irreducible k-points): 47 s on 32 vCPUs (Intel Xeon).", "Together these used 3.7 vCPU-hours."]}}